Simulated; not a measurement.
{"formula": "La5Rh2O12", "space_group": "C2/m", "property": "orbital make-up of the electronic states", "method": {"name": "r²SCAN, with Löwdin's projections of the states", "program": "our DFT code", "known_error": "In our tests on 61 crystals, our DFT code and VASP agreed within 0.05 eV on a centre and 1 point on a share nine times in ten, but another choice of orbitals often changes a share by 10 to 60% of itself, and typically moves a centre by 0.1 eV, or by 0.3 for an early metal's d and 0.7 for a metal's p."}, "notes": ["Our DFT code projects the states on free atoms' orbitals, made orthogonal by Löwdin's method, and our own script averages over energy, so counts and shares are approximate.", "A shell's centre is the mean energy of the middle 80% of its filled states, over all its element's atoms, and its marks are the means around their 10% and 90% points. Its count includes its share of the bonds, so a formally empty shell has one too.", "What a shell has below the lowest energy that is counted, as in the 2s bands of N, O and F, is left out, so its count can be short.", "Energies are from the valence-band top, and states are counted down to −12 eV. A shell may have gaps between its marks, so its centre is a mean and needn't be a level. Weight in a distant band can pull a mark far out, and the centre too.", "The shares of the highest filled and the lowest empty state are means over any states that are degenerate with them. Those within 0.3 eV can differ, since a flatter band nearby can outweigh that state.", "The rest of the states lies in shells that aren't named, such as most elements' outer s, or in no orbital, as between the atoms. Most metals' empty p shells aren't projected on, so their neighbours' counts and shares take in part of that weight.", "The d shell of La is wide enough to take in part of the neighbours' states, so its weight in the filled states can be too high.", "The f shell of La is empty in the free atom, so its count is mixed in from other states, and its weight in the filled states depends much on the projection.", "The remaining notes are on the crystal's structure and ground state.", "r²SCAN can choose the wrong magnetic order, or give one to a crystal that really has none."], "caution": "The crystal's structure or ground state is in some doubt; see the notes after the results.", "values": {"filled_shells": {"La 5d": {"electrons_per_atom": 1.1, "centre_eV": -2.79, "lower_mark_eV": -5.0, "upper_mark_eV": -1.5}, "La 4f": {"electrons_per_atom": 0.2, "centre_eV": -1.89, "lower_mark_eV": -3.7, "upper_mark_eV": -1.0}, "Rh 4d": {"electrons_per_atom": 6.8, "centre_eV": -3.78, "lower_mark_eV": -6.2, "upper_mark_eV": -0.6}, "O 2p": {"electrons_per_atom": 4.8, "centre_eV": -2.66, "lower_mark_eV": -5.3, "upper_mark_eV": -1.1}}, "shares_within_0.3_eV_of_the_valence_band_top_percent": {"Rh 4d": 50, "O 2p": 42, "La 5d": 4, "La 4f": 2, "the rest": 2}, "shares_within_0.3_eV_of_the_conduction_band_bottom_percent": {"Rh 4d": 51, "O 2p": 42, "La 5d": 3, "La 4f": 1, "the rest": 3}, "shares_of_the_highest_filled_state_percent": {"Rh 4d": 49, "O 2p": 44, "La 5d": 3, "La 4f": 2, "the rest": 2}, "shares_of_the_lowest_empty_state_percent": {"Rh 4d": 51, "O 2p": 42, "La 5d": 2, "La 4f": 1, "the rest": 3}}, "structure": {"cell": {"a": 12.885, "b": 6.112, "c": 7.705, "beta": 107.15}, "sites": [["La", "2a", 0, 0, 0], ["La", "4i", 0.3083, 0, 0.1437], ["La", "4i", 0.3067, 0, 0.6647], ["Rh", "4h", 0, 0.2453, 0.5], ["O", "4i", 0.0004, 0, 0.6668], ["O", "4i", 0.4989, 0, 0.6691], ["O", "8j", 0.1542, 0.2481, 0.0783], ["O", "8j", 0.1581, 0.2617, 0.5783]], "relaxed_in": "r²SCAN", "starting_structure": "a calculated one from the Alexandria database"}, "ground_state": {"method": "r²SCAN", "program": "our DFT code", "energy_above_hull_meV_per_atom": 0, "magnetic_order": "antiferromagnetic"}, "notes_on_the_results": {"notes": ["The remaining notes are on the crystal's structure and ground state.", "Without a U, the gap in r²SCAN of a compound with moments on an open d shell can be several times too narrow.", "The ground state leaves out spin–orbit coupling, which is strong on Rh, and can change or remove the moments, and with them the order and any gap."]}, "run_times": {"this_property": ["Our DFT code, r²SCAN single point with density of states (38 atoms, 60 k-points, 320-point k-mesh for the density of states, spin-polarised): 4.0 min on 16 vCPUs (AMD EPYC)."]}}